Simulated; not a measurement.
{"molecule": "HfF(NMe2)2", "what": "How bis(dimethylamido)fluorohafnium ionises, takes up an electron and breaks into ions, in the gas", "formula": "C4H12FHfN2", "ligands": {"NMe2": "dimethylamido"}, "about": "Each species is calculated as one molecule in vacuum, in its lowest form found. Molecules are chosen to fill series, and some have never been made.", "series": ["The ions of MF(NMe2)2, in the gas", "The ions of Hf(NMe2)2X, in the gas", "The ions of HfFX2, in the gas", "The ions of HfFₙ(NMe2)2, in the gas", "The ions of HfF₃₋ₙ(NMe2)ₙ, in the gas", "The ions of HfF(NMe2)ₙ, in the gas", "Ions by the loss of F from MF(NMe2)2, in the gas", "Ions by the loss of X from Hf(NMe2)2X, in the gas", "Ions by the loss of F from HfFX2, in the gas", "Ions by the loss of F from HfF₃₋ₙ(NMe2)ₙ, in the gas", "Ions by the loss of F from HfF(NMe2)ₙ, in the gas", "Ions by the loss of NMe2 from MF(NMe2)2, in the gas", "Ions by the loss of NMe2 from Hf(NMe2)2X, in the gas", "Ions by the loss of X from HfFX2, in the gas", "Ions by the loss of NMe2 from HfFₙ(NMe2)2, in the gas", "Ions by the loss of NMe2 from HfF₃₋ₙ(NMe2)ₙ, in the gas", "Ions by the loss of NMe2 from HfF(NMe2)ₙ, in the gas"], "method": {"program": "PySCF 2.15.1, with density fitting. Our own code converges most of its orbitals, by direct minimisation, moves the atoms, and does some of its sums in a faster order.", "structures": "Relaxed in ωB97X-D3(BJ) and def2-TZVP (def2-SVP on C and H past 12 atoms), with core potentials beyond Kr, and with diffuse s and p functions for an anion. Differences of its forces gave the harmonic vibrations. Hirshfeld's charges and spins rest on spherical, spin-restricted Hartree–Fock atoms in their ground configurations, with fractional fillings.", "search": "A neutral's shapes, conformers and spins were searched with the learned potential OrbMol-v2, and then with DFT. Each ion was relaxed in its likely spins, first in def2-SVP, from the neutral's structure, from forms that the potential proposed and, with up to 8 atoms, from stretched and bent ones. NMe2⁺ also started with a hydrogen moved on to the radical's N, O or S. An ion is given in the lowest form that any start reached, even if its bonds changed. Other isomers weren't searched for, and may lie lower.", "energies": "Differences of single points on those structures, with all electrons and scalar relativity (X2C), in x2c-TZVPPall with diffuse s, p and d functions (on H, x2c-TZVPall with a diffuse s). Each electronic state is the lowest found in ωB97X-D3(BJ), and the other methods start from it. Open shells are unrestricted, and so is a singlet where that was found to lower it. The main method is ωB97M-V, whose VV10 term is added after convergence, and B2GP-PLYP is a double hybrid. Each species has the spin that is lowest in ωB97M-V, unless all three other functionals put another lower. PBE0, and r²SCAN more so, tend to spread a hole or an extra electron too widely, which makes such ions too stable. An anion counts only if it holds its electron, in ωB97M-V and at its own structure, since the energy of one that doesn't depends on the basis.", "shared_terms": "Every method's value includes the same spin–orbit shift, from two-component X2C with Boettger's screening, in a split-valence basis, with 30% exact and 70% non-collinear Slater exchange, whose spin part is scaled where a transition metal's spin would otherwise change. In tests that scaling itself lowered a state by up to 0.14 eV (2% of an ionisation energy), and which states had it isn't recorded. The shift can also miss much of a degenerate level's lowering, which matters most in small radicals of heavy metals. Adiabatic values and thresholds are for 0 K, with the same unscaled zero-point energies. Vertical ones have none. An affinity is positive where the anion lies below the neutral.", "neutrals_whose_search_was_refined_in_PBE0-D3(BJ)_in_dft": ["HfF(NMe2)2", "Hf(NMe2)2", "NMe2"]}, "checks_against_measurements": ["On 24 measured vertical ionisation energies of transition metals' compounds (d⁰ and d¹⁰ halides and oxides, metallocenes and two carbonyls), ωB97M-V is off by a mean of 0.22 eV (2.3%), which passes the limit of 5% that was set beforehand, as do its trends. It had no case like this one, so this counts as unchecked.", "On 23 measured adiabatic ionisation energies of transition metals' compounds (small oxides, carbonyls, Cp compounds and three monofluorides), ωB97M-V is off by a mean of 0.22 eV (2.9%), which passes the limit of 5% that was set beforehand, as do its trends. It had no case like this one, so this counts as unchecked.", "On 36 measured adiabatic electron affinities of transition metals' compounds (mostly oxides and carbonyls, with only two halides), ωB97M-V is off by a mean of 0.20 eV (9.8%), which passes the limit of 12% that was set beforehand, as do its trends. It had no case like this one, so this counts as unchecked.", "On 14 measured vertical detachment energies (two thirds of them of metal halides' closed-shell anions), ωB97M-V is off by a mean of 0.13 eV (2.7%), but that is too few to judge. It gave no value for 1 more. Its mean signed error is -2.0%, and its largest is 0.22 eV. Its differences between related molecules are 17% off, and 5 of the 5 that are clearly not zero have the right sign. The other methods' mean errors are PBE0-D3(BJ) 11.1% on 14, r²SCAN-D4 15.0% on 14, B2GP-PLYP-D3(BJ) 5.4% on 14, CCSD(T) 1.2% on 14.", "On 16 measured thresholds of dissociative ionisation (of halomethanes, three hydrides and three carbonyls), ωB97M-V is off by a mean of 0.25 eV (2.1%), which passes the limit of 3% that was set beforehand, as do its trends. It had no case like this one, so this counts as unchecked.", "Vertical affinities and the other thresholds have no check of their own."], "check_of_the_search": "120 of these molecules, of up to 25 atoms, were drawn at random and calculated again from other starts, with twice the search. Of 63 main-group ones, 59 kept their ionisation energies and adiabatic affinity within 0.05 eV (about 0.5% of an ionisation energy), and in 1 a value changed by over 0.2 eV or only one search found the ion. Of 57 with a transition metal, 54 kept their ionisation energies and adiabatic affinity within 0.05 eV (about 0.5% of an ionisation energy), and in none a value changed by over 0.2 eV or only one search found the ion.", "check_in_a_second_code": "Psi4 1.11 repeated ωB97M-V's single points for 56 small molecules drawn at random, from its own first guess and with no search for the electronic state. Of 99 adiabatic ionisation energies and affinities, 88 agree within 0.02 eV (about 0.2% of an ionisation energy, or 1% of an affinity), and 9 differ by over 0.1 eV. In 8 of those Psi4's total energies are the higher, as they would be if it stopped in a higher state. The median difference is 0.3 meV. ", "ionisation": {"vertical_ionisation_energy": {"eV": {"ωB97M-V": 6.14, "PBE0-D3(BJ)": 6.18, "r²SCAN-D4": 6.24, "B2GP-PLYP-D3(BJ)": 6.09}, "agreement": "They agree on its sign, and span 0.15 eV (2% of ωB97M-V's).", "of_which_eV": {"spin–orbit": 0.0}}, "adiabatic_ionisation_energy": {"eV": {"ωB97M-V": 5.96, "PBE0-D3(BJ)": 5.98, "r²SCAN-D4": 6.02, "B2GP-PLYP-D3(BJ)": 5.92}, "agreement": "They agree on its sign, and span 0.10 eV (2% of ωB97M-V's).", "of_which_eV": {"zero-point": 0.05, "spin–orbit": -0.03}}, "the_ion's_relaxation_from_the_neutral's_structure_in_ωB97M-V_eV": -0.21, "the_orbital_that_is_emptied_in_ωB97M-V": {"percent_on": {"Hf 5d": 57, "Hf 6s": 38, "beyond the free atoms' filled and partly filled shells": 4}, "rms_radius_Å": 1.7, "without_that_electron_it_is_a": "singlet"}}, "attachment": {"vertical_electron_affinity": {"eV": {"ωB97M-V": 0.31, "PBE0-D3(BJ)": 0.27, "r²SCAN-D4": 0.23, "B2GP-PLYP-D3(BJ)": 0.38}, "agreement": "They agree on its sign, and span 0.15 eV (48% of ωB97M-V's).", "of_which_eV": {"spin–orbit": 0.0}}, "adiabatic_electron_affinity": {"eV": {"ωB97M-V": 0.37, "PBE0-D3(BJ)": 0.29, "r²SCAN-D4": 0.24, "B2GP-PLYP-D3(BJ)": 0.4}, "agreement": "They agree on its sign, and span 0.16 eV (43% of ωB97M-V's).", "of_which_eV": {"zero-point": 0.06, "spin–orbit": -0.01}}, "anion's_vertical_detachment_energy": {"eV": {"ωB97M-V": 0.48, "PBE0-D3(BJ)": 0.41, "r²SCAN-D4": 0.37, "B2GP-PLYP-D3(BJ)": 0.52}, "agreement": "They agree on its sign, and span 0.15 eV (31% of ωB97M-V's).", "of_which_eV": {"spin–orbit": 0.0}}, "the_ion's_relaxation_from_the_neutral's_structure_in_ωB97M-V_eV": -0.01, "the_extra_electron's_orbital_in_the_relaxed_anion_in_ωB97M-V": {"percent_on": {"Hf 6s": 45, "Hf 5d": 44, "beyond the free atoms' filled and partly filled shells": 6}, "rms_radius_Å": 2.4, "without_that_electron_it_is_a": "doublet"}}, "breaking": {"a_threshold_is": "The least energy that an electron has to bring, for two parts at rest in their lowest forms. An ion can appear later than that, since no barrier or rate of breaking is calculated, and attachment happens only at the molecule's resonances, which aren't calculated either. A negative threshold means that the step gives out energy. To break a bond into neutrals or an ion pair, an electron usually has to excite the molecule first, which can take several eV more than the energy given. Only the breaks that are listed were calculated, and another, such as one within a ligand or the loss of H2 or HX, may need less.", "breaks": [{"parts": [{"species": "Hf(NMe2)2", "name": "bis(dimethylamido)hafnium", "spins": {"Hf(NMe2)2": "singlet", "Hf(NMe2)2⁺": "doublet", "Hf(NMe2)2⁻": "doublet"}, "in_ωB97M-V_eV": {"adiabatic ionisation energy": 5.87, "adiabatic electron affinity": -0.09}}, {"species": "F", "name": "fluorine atom", "spins": {"F": "doublet", "F⁺": "triplet", "F⁻": "singlet"}, "in_ωB97M-V_eV": {"adiabatic ionisation energy": 17.43, "adiabatic electron affinity": 3.34}}], "thresholds": [{"bond dissociation energy at 0 K": "HfF(NMe2)2 → Hf(NMe2)2 + F", "eV": {"ωB97M-V": 6.65, "PBE0-D3(BJ)": 6.74, "r²SCAN-D4": 7.13, "B2GP-PLYP-D3(BJ)": 6.72}, "agreement": "They agree on its sign, and span 0.48 eV (7% of ωB97M-V's).", "of_which_eV": {"zero-point": -0.05, "spin–orbit": 0.01}}, {"dissociative ionisation": "e⁻ + HfF(NMe2)2 → Hf(NMe2)2⁺ + F + 2 e⁻", "eV": {"ωB97M-V": 12.52, "PBE0-D3(BJ)": 12.36, "r²SCAN-D4": 12.57, "B2GP-PLYP-D3(BJ)": 12.44}, "agreement": "They agree on its sign, and span 0.21 eV (2% of ωB97M-V's).", "of_which_eV": {"zero-point": -0.03, "spin–orbit": -0.01}, "dissociation_energy_of_HfF(NMe2)2⁺_into_these_in_ωB97M-V_eV": 6.57}, {"dissociative ionisation": "e⁻ + HfF(NMe2)2 → Hf(NMe2)2 + F⁺ + 2 e⁻", "eV": {"ωB97M-V": 24.08, "PBE0-D3(BJ)": 24.17, "r²SCAN-D4": 24.65, "B2GP-PLYP-D3(BJ)": 24.09}, "agreement": "They agree on its sign, and span 0.57 eV (2% of ωB97M-V's).", "of_which_eV": {"zero-point": -0.05, "spin–orbit": 0.01}, "dissociation_energy_of_HfF(NMe2)2⁺_into_these_in_ωB97M-V_eV": 18.12}, {"dissociative attachment": "e⁻ + HfF(NMe2)2 → Hf(NMe2)2⁻ + F", "eV": {"ωB97M-V": 6.74, "PBE0-D3(BJ)": 6.66, "r²SCAN-D4": 6.88, "B2GP-PLYP-D3(BJ)": 6.77}, "agreement": "They agree on its sign, and span 0.22 eV (3% of ωB97M-V's).", "of_which_eV": {"zero-point": -0.11, "spin–orbit": -0.05}, "dissociation_energy_of_HfF(NMe2)2⁻_into_these_in_ωB97M-V_eV": 7.11}, {"dissociative attachment": "e⁻ + HfF(NMe2)2 → Hf(NMe2)2 + F⁻", "eV": {"ωB97M-V": 3.31, "PBE0-D3(BJ)": 3.52, "r²SCAN-D4": 3.84, "B2GP-PLYP-D3(BJ)": 3.36}, "agreement": "They agree on its sign, and span 0.53 eV (16% of ωB97M-V's).", "of_which_eV": {"zero-point": -0.05, "spin–orbit": 0.01}, "dissociation_energy_of_HfF(NMe2)2⁻_into_these_in_ωB97M-V_eV": 3.68}, {"ion pair": "e⁻ + HfF(NMe2)2 → Hf(NMe2)2⁺ + F⁻ + e⁻", "eV": {"ωB97M-V": 9.19, "PBE0-D3(BJ)": 9.14, "r²SCAN-D4": 9.28, "B2GP-PLYP-D3(BJ)": 9.08}, "agreement": "They agree on its sign, and span 0.20 eV (2% of ωB97M-V's).", "of_which_eV": {"zero-point": -0.03, "spin–orbit": -0.01}}]}, {"parts": [{"species": "HfF(NMe2)", "name": "(dimethylamido)fluorohafnium", "spins": {"HfF(NMe2)": "singlet", "HfF(NMe2)⁺": "doublet", "HfF(NMe2)⁻": "doublet"}, "in_ωB97M-V_eV": {"adiabatic ionisation energy": 6.59, "adiabatic electron affinity": 0.31}}, {"species": "NMe2", "name": "dimethylaminyl radical", "spins": {"NMe2": "doublet", "NMe2⁺": "singlet", "NMe2⁻": "singlet"}, "in_ωB97M-V_eV": {"adiabatic ionisation energy, to NMe2⁺ (rearranged)": 5.76, "adiabatic electron affinity": 0.47}, "notes": ["NMe2⁺ has 1 stretched or broken C–H bond (1.97 Å) and 1 new N–H contact at a bonding distance (1.02 Å).", "In the search's def2-SVP, the lowest form with the neutral's bonds is a triplet 3.2 eV higher, which may not be a minimum."]}], "thresholds": [{"bond dissociation energy at 0 K": "HfF(NMe2)2 → HfF(NMe2) + NMe2", "eV": {"ωB97M-V": 3.72, "PBE0-D3(BJ)": 3.87, "r²SCAN-D4": 4.09, "B2GP-PLYP-D3(BJ)": 3.87}, "agreement": "They agree on its sign, and span 0.37 eV (10% of ωB97M-V's).", "of_which_eV": {"zero-point": -0.1, "spin–orbit": 0.03}}, {"dissociative ionisation": "e⁻ + HfF(NMe2)2 → HfF(NMe2)⁺ + NMe2 + 2 e⁻", "eV": {"ωB97M-V": 10.31, "PBE0-D3(BJ)": 10.2, "r²SCAN-D4": 10.18, "B2GP-PLYP-D3(BJ)": 10.32}, "agreement": "They agree on its sign, and span 0.14 eV (1% of ωB97M-V's).", "of_which_eV": {"zero-point": -0.08, "spin–orbit": 0.0}, "dissociation_energy_of_HfF(NMe2)2⁺_into_these_in_ωB97M-V_eV": 4.36}, {"dissociative ionisation": "e⁻ + HfF(NMe2)2 → HfF(NMe2) + NMe2⁺ (rearranged) + 2 e⁻", "eV": {"ωB97M-V": 9.48, "PBE0-D3(BJ)": 9.76, "r²SCAN-D4": 10.08, "B2GP-PLYP-D3(BJ)": 9.6}, "agreement": "They agree on its sign, and span 0.60 eV (6% of ωB97M-V's).", "of_which_eV": {"zero-point": 0.05, "spin–orbit": 0.03}, "dissociation_energy_of_HfF(NMe2)2⁺_into_these_in_ωB97M-V_eV": 3.52}, {"dissociative attachment": "e⁻ + HfF(NMe2)2 → HfF(NMe2)⁻ + NMe2", "eV": {"ωB97M-V": 3.41, "PBE0-D3(BJ)": 3.42, "r²SCAN-D4": 3.46, "B2GP-PLYP-D3(BJ)": 3.55}, "agreement": "They agree on its sign, and span 0.14 eV (4% of ωB97M-V's).", "of_which_eV": {"zero-point": -0.15, "spin–orbit": -0.05}, "dissociation_energy_of_HfF(NMe2)2⁻_into_these_in_ωB97M-V_eV": 3.77}, {"dissociative attachment": "e⁻ + HfF(NMe2)2 → HfF(NMe2) + NMe2⁻", "eV": {"ωB97M-V": 3.25, "PBE0-D3(BJ)": 3.47, "r²SCAN-D4": 3.69, "B2GP-PLYP-D3(BJ)": 3.41}, "agreement": "They agree on its sign, and span 0.44 eV (14% of ωB97M-V's).", "of_which_eV": {"zero-point": -0.18, "spin–orbit": 0.03}, "dissociation_energy_of_HfF(NMe2)2⁻_into_these_in_ωB97M-V_eV": 3.62}, {"ion pair": "e⁻ + HfF(NMe2)2 → HfF(NMe2)⁻ + NMe2⁺ (rearranged) + e⁻", "eV": {"ωB97M-V": 9.16, "PBE0-D3(BJ)": 9.31, "r²SCAN-D4": 9.46, "B2GP-PLYP-D3(BJ)": 9.28}, "agreement": "They agree on its sign, and span 0.30 eV (3% of ωB97M-V's).", "of_which_eV": {"zero-point": 0.0, "spin–orbit": -0.05}}]}], "notes": ["In ωB97M-V the lowest dissociative ionisation here is e⁻ + HfF(NMe2)2 → HfF(NMe2) + NMe2⁺ (rearranged) + 2 e⁻, at 9.48 eV. It's the lowest in the other methods too.", "Of the thresholds given, the lowest whose ion keeps its own bonds is e⁻ + HfF(NMe2)2 → HfF(NMe2)⁺ + NMe2 + 2 e⁻, at 10.31 eV.", "In ωB97M-V the lowest dissociative attachment here is e⁻ + HfF(NMe2)2 → HfF(NMe2) + NMe2⁻, at 3.25 eV. Another is lower in PBE0-D3(BJ), r²SCAN-D4 and B2GP-PLYP-D3(BJ)."]}, "structures": [{"species": "HfF(NMe2)2", "spin": "doublet", "⟨S²⟩_in_ωB97M-V": 0.75, "in_ωB97X-D3(BJ)": {"parts": [{"part": "Hf", "count": 1, "Hirshfeld_charge_e": 0.59, "Hirshfeld_spin": 0.94}, {"part": "F", "count": 1, "distances_Å": {"Hf–F": 1.936}, "Hirshfeld_charge_e": -0.31, "Hirshfeld_spin": 0.01}, {"part": "NMe2", "count": 2, "distances_Å": {"Hf–N": 2.026}, "Hirshfeld_charge_e": -0.14, "Hirshfeld_spin": 0.02}], "angles_degrees": {"F–Hf–N": [119], "N–Hf–N": [122]}, "zero_point_energy_eV": 4.497, "atoms_Å": "Hf 0.000 0.000 0.000; F -1.342 -0.784 1.155; C 1.631 2.688 -0.306; N 0.635 1.888 0.375; C 0.023 2.585 1.495; H 1.195 3.618 -0.720; H 2.456 2.979 0.371; H 2.074 2.129 -1.146; H -0.730 1.945 1.990; H 0.770 2.866 2.262; H -0.494 3.508 1.171; C 0.153 -2.412 -1.758; N 0.709 -1.083 -1.559; C 1.716 -0.744 -2.544; H -0.613 -2.634 -0.993; H -0.334 -2.510 -2.748; H 0.929 -3.197 -1.684; H 1.304 -0.759 -3.572; H 2.116 0.266 -2.363; H 2.569 -1.449 -2.516"}}, {"species": "HfF(NMe2)2⁺", "spin": "singlet", "spins_relaxed": ["singlet", "triplet"], "starts_relaxed": {"by the learned potential": 29, "by DFT": 3}, "in_ωB97X-D3(BJ)": {"parts": [{"part": "Hf", "count": 1, "Hirshfeld_charge_e": 1.11}, {"part": "F", "count": 1, "distances_Å": {"Hf–F": 1.899}, "Hirshfeld_charge_e": -0.25}, {"part": "NMe2", "count": 2, "distances_Å": {"Hf–N": 1.967}, "Hirshfeld_charge_e": 0.07}], "angles_degrees": {"F–Hf–N": [115], "N–Hf–N": [116]}, "zero_point_energy_eV": 4.549, "atoms_Å": "Hf 0.000 0.000 0.000; F -1.637 -0.555 0.785; C 1.256 2.790 -0.652; N 0.348 1.933 0.107; C -0.490 2.680 1.056; H 0.691 3.515 -1.260; H 1.918 3.348 0.031; H 1.887 2.193 -1.327; H -1.172 2.002 1.599; H 0.135 3.201 1.799; H -1.109 3.425 0.530; C -0.360 -2.059 -2.023; N 0.420 -0.847 -1.725; C 1.311 -0.461 -2.817; H -1.033 -2.312 -1.184; H -0.986 -1.912 -2.918; H 0.308 -2.918 -2.194; H 0.734 -0.241 -3.730; H 1.891 0.435 -2.552; H 2.019 -1.275 -3.041"}}, {"species": "HfF(NMe2)2⁻", "spin": "singlet", "spins_relaxed": ["singlet", "triplet"], "starts_relaxed": {"by the learned potential": 50, "by DFT": 5}, "in_ωB97X-D3(BJ)": {"parts": [{"part": "Hf", "count": 1, "Hirshfeld_charge_e": 0.12}, {"part": "F", "count": 1, "distances_Å": {"Hf–F": 1.959}, "Hirshfeld_charge_e": -0.35}, {"part": "NMe2", "count": 2, "distances_Å": {"Hf–N": 2.074}, "Hirshfeld_charge_e": -0.38}], "angles_degrees": {"F–Hf–N": [123], "N–Hf–N": [114]}, "zero_point_energy_eV": 4.436, "atoms_Å": "Hf 0.000 0.000 0.000; F -1.222 -0.919 1.226; C 0.768 2.615 1.569; N 0.641 1.950 0.298; C 0.996 2.798 -0.813; H 1.808 2.959 1.765; H 0.109 3.510 1.644; H 0.496 1.931 2.391; H 0.833 2.271 -1.769; H 0.383 3.725 -0.851; H 2.065 3.114 -0.777; C 0.168 -1.955 -2.459; N 0.772 -0.885 -1.709; C 2.034 -0.461 -2.263; H -0.799 -2.243 -2.011; H -0.037 -1.669 -3.514; H 0.809 -2.865 -2.486; H 1.924 -0.041 -3.289; H 2.494 0.317 -1.629; H 2.768 -1.293 -2.329"}}], "run_times": ["ωB97X-D3(BJ) relaxations of a neutral species, with its vibrations, and its single points in four functionals and with spin–orbit coupling, and its ions at that structure, its Hartree–Fock orbitals and its dipole in small fields, in PySCF, 3 runs (11 to 20 atoms): 1,002 to 1,659 s each on 8 vCPUs (AMD EPYC, Intel Xeon).", "search over the ions' shapes, conformers and spins, with the learned potential OrbMol-v2, 4 runs (9 to 20 atoms): 52 to 81 s each on 4 vCPUs (AMD EPYC, Intel Xeon).", "ωB97X-D3(BJ) relaxations of a cation, with its vibrations, and its single points in four functionals and with spin–orbit coupling, in PySCF, 3 runs (11 to 20 atoms): 582 to 1,799 s each on 8 vCPUs (AMD EPYC).", "ωB97X-D3(BJ) relaxations of an anion, with its vibrations, and its single points in four functionals and with spin–orbit coupling, in PySCF, 3 runs (11 to 20 atoms): 914 to 2,357 s each on 8 vCPUs (AMD EPYC).", "ωB97X-D3(BJ) relaxations of a neutral species, with its vibrations, and its single points in four functionals and with spin–orbit coupling, and its ions at that structure, its Hartree–Fock orbitals and its dipole in small fields, in PySCF, 2 runs (1 to 9 atoms): 14 to 333 s each on 4 vCPUs (AMD EPYC).", "ωB97X-D3(BJ) relaxations of a cation, with its vibrations, and its single points in four functionals and with spin–orbit coupling, in PySCF, 2 runs (1 to 9 atoms): 10 to 185 s each on 4 vCPUs (AMD EPYC, Intel Xeon).", "ωB97X-D3(BJ) relaxations of an anion, with its vibrations, and its single points in four functionals and with spin–orbit coupling, in PySCF, 2 runs (1 to 9 atoms): 13 to 236 s each on 4 vCPUs (AMD EPYC).", "search over shapes, conformers and spins, with the learned potential OrbMol-v2 (11 atoms): 47 s on 4 vCPUs (AMD EPYC)."]}